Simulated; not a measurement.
{"formula": "BaCd2Ti2O7", "space_group": "Imm2", "property": "refractive index and optical absorption", "method": {"name": "r²SCAN by independent particles, moved to HSE06's gap, without excitons, local fields, phonons or spin–orbit coupling", "program": "dft", "known_error": "In our tests on 54 crystals with direct gaps over 1.2 eV, it missed the refractive index measured below the gap by 3% on average, while Abbe numbers were about a quarter too high, and absorption near the edge was often only half the measured."}, "notes": ["The onsets share the error of HSE06's gap. In our tests on 25 oxides of early transition metals to which it gave 2 to 4 eV, HSE06 missed the measured gap, mostly an edge of absorption, by 0.4 eV on average, and was usually too wide.", "The remaining notes are on the crystal's structure and ground state.", "The gap in r²SCAN is typically 20 to 30% too narrow, by our tests."], "structure": {"cell": {"a": 3.827, "b": 16.89, "c": 5.297}, "sites": [["Ba", "2a", 0, 0, 0], ["Cd", "4d", 0, 0.2743, 0.4619], ["Ti", "4d", 0, 0.3935, 0.9762], ["O", "2b", 0, 0.5, 0.8551], ["O", "4d", 0, 0.1117, 0.3968], ["O", "4d", 0, 0.2795, 0.8826], ["O", "4d", 0, 0.3975, 0.3132]], "relaxed_in": "r²SCAN", "starting_structure": "a calculated one from the Alexandria database"}, "values": {"refractive_index_at_long_wavelengths": 2.07, "electronic_permittivity": 4.29, "refractive_index_at_589_nm": 2.14, "refractive_index_at_589_nm_by_polarisation": {"along a": 2.22, "along b": 2.11, "along c": 2.08}, "birefringence_at_long_wavelengths": 0.102, "birefringence_at_589_nm": 0.138, "abbe_number": 22, "onset_of_direct_absorption_at_1_per_μm_eV": 4.13, "onset_above_band_gap_eV": 0.85, "onset_of_direct_absorption_at_10_per_μm_eV": 4.21, "direct_absorption_at_589_nm_per_μm": 0, "efficiency_of_an_ideal_solar_cell_0.5_μm_thick_by_direct_absorption_percent": 0.0}, "ground_state": {"method": "r²SCAN", "program": "dft", "energy_above_hull_meV_per_atom": 64, "magnetic_order": "none"}, "notes_on_the_results": {"notes": ["Every transition is moved up by 1.01 eV, which makes the least direct gap 4.10 eV, as in HSE06. The band gap in HSE06 is 3.28 eV, and without phonons nothing is absorbed between the two.", "The transition across r²SCAN's least direct gap, at Γ, is allowed: its Kane energy 2|p|²/m is 1.07 eV, as a mean over polarisations (3.2 along a, 0.00 along b and 0.00 along c).", "Some polarisation reaches 1 per μm at 4.10 eV, and at 4.49 eV all of them do, a spread of 0.39 eV. By axis, it is first reached at 4.10 eV along a, 4.15 eV along b and 4.49 eV along c.", "Up to 11 eV, the mean ε₂, smoothed by 0.1 eV, has peaks of 3.7 at 4.8 eV, 4.8 at 5.9 eV and 4.9 at 7.3 eV."]}, "run_times": {"this_property": ["HSE06 single point with band energies (12 atoms, 64 k-points, bands at 6 k-points): 46 s on 16 vCPUs (Intel Xeon).", "r²SCAN single point with independent-particle optics (12 atoms, 96 k-points, 48-point k-mesh for the optics, 110 bands, k·p interpolation between the k-points): 81 s on 4 vCPUs (Intel Xeon).", "r²SCAN single point with independent-particle optics (12 atoms, 96 k-points, 1 k-point for the optics, 35 empty bands): 34 s on 4 vCPUs (Intel Xeon).", "Together these used 20 vCPU-minutes."]}}